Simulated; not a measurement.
{"what": "The passage of one He atom from the gas through graphene with a ten-atom hole (two fused rings) whose 8 rim atoms each carry one H.", "series": ["Gases through graphene with a ten-atom hole (two fused rings) whose 8 rim atoms each carry one H (the gas changes)", "He through openings in graphene (the opening changes)", "He through sheets with a ten-atom hole (two fused rings) whose 8 rim atoms each carry one H (the sheet changes)"], "method": "Plane-wave PAW DFT in VASP 6.6.1, with Gaussian smearing of 0.05 eV, and a correction of the energy for the cell's dipole. Structures, and every value that names no other method, are from r²SCAN+rVV10 on a shifted 2×2 k-mesh, at its own lattice constant. Structures, paths and vibrations are on quicker settings (450 eV, coarser grids and softer datasets), and the values under energies are single points at 500 eV. At each minimum and top the next lower total moment was tried too. So was the next higher, if the free guest and the empty sheet have that much, if moments were opposed, or if the gap for turning a spin was under 1.2 eV. Where a low-lying state had two or more unpaired electrons on separate atoms, one start with those opposed was tried as well. The values of HSE06+D3(BJ), rev-vdW-DF2, RPBE+D3(0) are single points at those structures, from r²SCAN+rVV10's lowest spin state and any of another total within 0.4 eV, and not their own minima or saddles. HSE06's coarse exchange grid moves a helium atom's energy with its place, so each of its values counts from the lone atom at that same place. D3 is added by the library dftd3, with no three-body term. Each value under energies includes the change that r²SCAN+rVV10 gave on a shifted 4×4 k-mesh. The periodic cell is neutral, with one guest, and the sheet free-standing, with no substrate or field. Spin is collinear, with no spin–orbit coupling. Energies are static, with no zero-point or thermal terms, except where they say so.", "search": "The learned potential PET-MAD-S 1.6 proposed the structures. It relaxed the gas from 36 random places and turns within the sheet, each at a fixed height and within 3.3 Å of the defect's middle, and from ten above it. From 1 of the lowest of those in which the gas and the sheet stayed whole, it pulled the gas out to both sides, which gave 1 whole way through. r²SCAN+rVV10 followed the lowest from end to end, by our own optimiser: each image was relaxed across the path, with a spring to its proposed place, and the saddles of any highest humps were then converged with no spring. A saddle's order was tested only in the gas's own vibrations. Minima were relaxed in r²SCAN+rVV10 with every atom free and the cell fixed. No way was tried on which the gas comes out in pieces or changes atoms with the sheet, and reactions weren't searched for, so a lower route or minimum may exist.", "lab_check": "This kind missed four of its five marks against measurements, in r²SCAN+rVV10, one of them only for want of two rates. The barriers out of bilayer silica's cage for Ar, Kr and Xe are 1% under, 11% over and 22% over those that we infer from release temperatures on Ru (Zhong et al., Adv. Funct. Mater. 29, 1806583), so their rise from Ar to Xe is 57% too steep. Ten wells on graphene are 19% deeper in all than values scaled from graphite's, and neon's twice as deep. Three wells' heights are within 4%. Of twelve measured limits on rates through perfect sheets, ten are met, and for two we have no rate. We found no measured barrier for a known vacancy, boundary or hole, so those are unchecked.", "known_errors": "The search can miss a lower path or minimum. Eight random cases were searched again, harder and from another seed: seven gave the same within 2 meV, and one a top 16% higher. In cells 1.8 times as large, three cases on graphene and h-BN had tops and wells within 7%. The other functionals are at the main one's lattice constant, so part of their spread is strain. In graphene and h-BN, RPBE gains about 0.8 eV for each Å by which the sheet's bonds lengthen in all, which can be most of a low barrier, and rev-vdW-DF2 a third of that. On the chalcogenides that turns the relaxations' noise into up to 0.01 eV, or all of helium's well. ", "definitions": "Energies count from the free, relaxed gas and the empty sheet, unless they say otherwise. The path runs from above the sheet to below it. A height is that of the gas's centre of mass over the sheet's middle plane, as that lies about the opening. A well is a minimum in which the gas is whole, and none of its atoms lies within 1.2 times their covalent radii's sum of one of the sheet's. A minimum that fails that test counts as bonded, but for a noble gas's. The energy that is simply called the well's is that of the lowest before the path's first hump, or where the faces are alike, of any deeper one after its last, whose mirror image would come first. One within the opening is any between the first and last humps, and can lie outside the sheet. The contacts are the shortest, and the tightest for the atoms' covalent radii, and needn't be whole shells. An element's widening is the mean move, away from the gas and within the sheet's plane, of its atom that is nearest to the gas and any up to 0.3 Å further.", "empty_sheet": {"cell": "C86H8", "lattice_constant_A": 2.456, "faces_are_alike": true, "widest_straight_channel_radius_to_the_nuclei_A": 2.15, "buckling_A": 0.02, "cell_moment_muB": 0, "about": "This is the lowest form that was found from starts near the plain cut. One whose atoms have hopped to other sites could be lower.", "largest_move_as_the_opening_relaxed_A": 0.33}, "free_gas": {"moment_muB": 0}, "energies": {"top_over_the_free_gas_eV": {"r²SCAN+rVV10": 0.084, "HSE06+D3(BJ)": 0.058, "rev-vdW-DF2": 0.094, "RPBE+D3(0)": 0.06}, "well_over_the_free_gas_eV": {"r²SCAN+rVV10": -0.013, "HSE06+D3(BJ)": -0.023, "rev-vdW-DF2": -0.023, "RPBE+D3(0)": -0.036}, "top_over_the_well_eV": {"r²SCAN+rVV10": 0.098, "HSE06+D3(BJ)": 0.082, "rev-vdW-DF2": 0.116, "RPBE+D3(0)": 0.097}}, "agreement": {"top_over_the_free_gas": "The 4 functionals span 0.036 eV (43% of r²SCAN+rVV10's value), and agree on the sign.", "well_over_the_free_gas": "The 4 functionals span 0.023 eV (177% of r²SCAN+rVV10's value), and agree on the sign."}, "the_gas's_vibrations_per_cm": {"about": "Harmonic, with the sheet held still, and negative where imaginary. Those under about 100 are within the noise.", "at_the_top": [107, 261], "along_the_path": -108}, "what_zero_point_energy_would_add_to_the_top_eV": 0.023, "rates": {"about": "Passages a second through one opening, from the gas at 1 bar, by harmonic transition-state theory with no tunnelling: the prefactor times exp(−top/kT). The prefactor has the ideal gas's free energy, and its vibrations and zero-point energy, free and at the top, with the sheet held still and soft or imaginary modes taken as at least 50 cm⁻¹. It counts one saddle, however many alike there are, and assumes that the opening is empty, so it's rough, by a factor of ten or more. A method whose rate would exceed that at which the gas arrives at the channel is left out.", "at_25_C": {"the_gas's_entropy_J_per_mol_K": 126, "log10_of_arrivals_per_s": 9.0, "log10_of_the_prefactor_per_s": 7.4, "log10_of_the_rate_per_s": {"r²SCAN+rVV10": 6.0, "HSE06+D3(BJ)": 6.5, "rev-vdW-DF2": 5.9, "RPBE+D3(0)": 6.4}, "spread_in_decades": 0.6}, "at_400_C": {"the_gas's_entropy_J_per_mol_K": 143, "log10_of_arrivals_per_s": 8.9, "log10_of_the_prefactor_per_s": 7.6, "log10_of_the_rate_per_s": {"r²SCAN+rVV10": 7.0, "HSE06+D3(BJ)": 7.2, "rev-vdW-DF2": 6.9, "RPBE+D3(0)": 7.2}, "spread_in_decades": 0.3}}, "well_before_the_top": {"height_A": 1.98, "from_the_axis_A": 0.05, "closest_contacts_A": ["He to H 2.90", "He to H 2.93", "He to H 2.94", "He to H 2.96", "He to C 3.67", "He to C 3.69"], "bader_charge_e": 0.0, "largest_move_of_a_sheet_atom_A": 0.04, "cell_moment_muB": 0}, "top_of_the_path": {"height_A": 0.0, "from_the_axis_A": 0.0, "closest_contacts_A": ["He to H 2.16", "He to H 2.16", "He to H 2.16", "He to H 2.16"], "bader_charge_e": -0.01, "widening_A": {"H": 0.01}, "largest_move_of_a_sheet_atom_A": 0.03, "cell_moment_muB": 0, "energy_of_deforming_the_sheet_alone_eV": 0.0}, "path": {"about": "In r²SCAN+rVV10 on the quicker settings and the coarser mesh, with the smearing's entropy. Here energies count from the first image, in which the gas is already near the sheet, at about -0.01 eV from the free gas. The images include the saddles that were climbed. The others are only roughly relaxed, on springs, and can lie a few per cent over those. Of two humps that mirror each other only one was climbed.", "images_height_A": [3.01, 2.46, 1.91, 1.37, 0.82, 0.0, -0.82, -1.37, -1.91, -2.46, -3.01], "images_eV": [0.0, 0.0, -0.01, 0.01, 0.04, 0.09, 0.04, 0.01, -0.01, 0.0, 0.0], "saddles": [{"height_A": 0.0, "eV": 0.09}]}, "structures": {"about": "Cartesian positions in Å, from r²SCAN+rVV10, of the guest and then of 30 of the sheet's atoms about its way.", "cell": [[14.736, 8.508, 0.0], [-14.736, 8.508, 0.0], [0.0, 0.0, 14.0]], "empty": ["C 3.09 -1.78 -0.01", "C 3.11 -0.38 -0.01", "C 4.28 0.34 -0.01", "C -3.09 1.78 0.01", "C -1.88 2.50 0.01", "C -1.85 3.88 0.00", "C -0.60 4.61 0.00", "C 0.62 3.96 0.00", "C 3.12 2.51 0.00", "C 4.29 1.79 0.00", "C 1.84 4.62 0.00", "C 3.09 3.90 0.00", "C -3.09 -3.90 0.00", "C -1.84 -4.62 0.00", "C -0.62 -3.96 0.00", "C 0.60 -4.61 0.00", "C 1.85 -3.88 0.00", "C 1.88 -2.50 -0.01", "C -4.29 -1.79 0.00", "C -3.12 -2.51 0.00", "C -4.28 -0.34 0.01", "C -3.11 0.38 0.01", "H -0.62 -2.88 0.00", "H -2.19 -1.97 0.01", "H -2.14 -0.12 0.01", "H -0.97 1.91 0.01", "H 0.62 2.88 0.00", "H 2.19 1.97 0.00", "H 2.14 0.12 -0.01", "H 0.97 -1.91 -0.01"], "well_before_the_top": ["He 0.01 -0.05 1.97", "C 3.09 -1.78 -0.01", "C 3.11 -0.38 -0.02", "C 4.28 0.34 -0.01", "C -3.09 1.78 -0.01", "C -1.88 2.50 -0.02", "C -1.85 3.88 -0.01", "C -0.60 4.61 0.00", "C 0.62 3.96 0.00", "C 3.12 2.51 0.00", "C 4.29 1.79 0.00", "C 1.84 4.62 0.00", "C 3.09 3.90 0.00", "C -3.09 -3.90 0.00", "C -1.84 -4.62 0.00", "C -0.62 -3.96 0.00", "C 0.60 -4.61 0.00", "C 1.85 -3.88 -0.01", "C 1.88 -2.50 -0.02", "C -4.29 -1.79 0.00", "C -3.12 -2.51 0.00", "C -4.28 -0.34 -0.01", "C -3.11 0.38 -0.02", "H -0.62 -2.88 0.00", "H -2.19 -1.97 0.01", "H -2.14 -0.12 -0.03", "H -0.97 1.91 -0.03", "H 0.62 2.88 0.00", "H 2.19 1.97 0.00", "H 2.14 0.12 -0.03", "H 0.97 -1.91 -0.03"], "top_of_the_path": ["He 0.00 0.00 0.00", "C 3.09 -1.79 -0.03", "C 3.11 -0.38 -0.03", "C 4.29 0.34 -0.02", "C -3.09 1.79 0.03", "C -1.89 2.50 0.03", "C -1.85 3.88 0.02", "C -0.60 4.61 0.01", "C 0.62 3.96 0.01", "C 3.12 2.51 -0.01", "C 4.30 1.79 -0.01", "C 1.84 4.62 0.00", "C 3.09 3.90 0.00", "C -3.09 -3.90 0.00", "C -1.84 -4.62 0.00", "C -0.62 -3.96 -0.01", "C 0.60 -4.61 -0.01", "C 1.85 -3.88 -0.02", "C 1.89 -2.50 -0.03", "C -4.30 -1.79 0.01", "C -3.12 -2.51 0.01", "C -4.29 -0.34 0.02", "C -3.11 0.38 0.03", "H -0.62 -2.88 -0.01", "H -2.19 -1.97 0.01", "H -2.16 -0.12 0.04", "H -0.97 1.93 0.04", "H 0.62 2.88 0.01", "H 2.19 1.97 -0.01", "H 2.16 0.12 -0.04", "H 0.97 -1.93 -0.04"]}, "run_times": ["r²SCAN+rVV10 relaxations of the perfect sheet's unit in VASP, at eight lattice constants (2 atoms): 292 s on 8 vCPUs (AMD EPYC).", "starting structures, relaxed by the learned potential PET-MAD-S 1.6, 2 runs (94 atoms): 113 to 251 s each on 4 vCPUs (AMD EPYC).", "r²SCAN+rVV10 relaxation in VASP, with any trials of other spin states, 7 runs (94 to 95 atoms): 966 to 9,699 s each on 16 vCPUs (AMD EPYC, Intel Xeon).", "a search for resting places and paths, by the learned potential PET-MAD-S 1.6 (95 atoms): 153 s on 8 vCPUs (Intel Xeon).", "r²SCAN+rVV10 relaxation of one image across its path, in VASP, 12 runs (95 atoms): 309 to 673 s each on 16 vCPUs (AMD EPYC, Intel Xeon).", "r²SCAN+rVV10 search for a saddle in VASP, with the guest's vibrations and any trials of other spin states there (95 atoms): 2,697 s on 16 vCPUs (AMD EPYC).", "single points in VASP, with any trials of other spin states, by r²SCAN+rVV10, rev-vdW-DF2, RPBE+D3(0), 3 runs (94 to 95 atoms): 5,735 to 10,741 s each on 16 vCPUs (AMD EPYC).", "single points in VASP, with any trials of other spin states, by r²SCAN+rVV10, HSE06+D3(BJ), 3 runs (94 to 95 atoms): 3,631 to 6,661 s each on 32 vCPUs (AMD EPYC).", "single points in VASP, with any trials of other spin states, by r²SCAN+rVV10, HSE06+D3(BJ), 3 runs (1 atoms): 103 to 139 s each on 8 vCPUs (AMD EPYC, Intel Xeon).", "single points in VASP, with any trials of other spin states, by r²SCAN+rVV10 (94 atoms): 2,378 s on 16 vCPUs (Intel Xeon).", "single points in VASP, with any trials of other spin states, by r²SCAN+rVV10, rev-vdW-DF2, RPBE+D3(0) (1 atoms): 192 s on 8 vCPUs (Intel Xeon).", "single points in VASP, with any trials of other spin states, by r²SCAN+rVV10 (1 atoms): 49 s on 8 vCPUs (AMD EPYC)."]}